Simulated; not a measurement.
{"material": "amorphous SiO₂/largely crystalline HfO₂ with an oxide layer of 75% Ag and 25% Sr", "family": "dipole layers between amorphous silica and largely crystalline hafnia", "design": {"dopant": "Ag", "codopant": "Sr", "share": 25}, "added_cations_1e14_per_cm2": {"Ag": 5.44, "Sr": 1.81}, "method": "Learned potentials made this structure. NEP89 quenched the two films, and PET-MAD relaxed them, and then, with every mass set to 25 u, melted the middle of the stack at 5000 K, held it at 3200 K for 4.5 ps, cooled it to 1400 K in 9 ps and then to 100 K, and relaxed it. r²SCAN at 500 eV (PAW, Γ point, dipole correction) then relaxed it for up to 12 steps, towards 0.12 eV/Å. Atoms tagged 0 stayed where the potentials put them, and those tagged 2 moved as one body. The undoped stacks' and crystalline oxides' values were calculated beforehand in the DFT code, with the same PAW files. A threshold shift is the vacuum step of a blank, which is the same stack with a layer of HfO₂, less this stack's.", "check_against_measurements": "This method missed its check: for six elements, differences between mean shifts were 0.32 V off, where 0.25 was allowed and predicting no change gives 0.44. That supports a large change's direction, and not its size. The other quantities are unchecked. No measured shift was compared for Ag. Measured with Sr alone, in other stacks: the most negative of five caps of unknown dose (Kirsch et al., Applied Physics Letters, 2008), whose shifts were 0.25 to 0.6 V in size (Sivasubramani et al., VLSI Symposium 2007).", "limits": "There is no silicon channel, gate metal or fixed charge, and the layer was put at the interface by hand. The potentials have no explicit long-range electrostatics. PET-MAD's energies favour large dipoles more than r²SCAN's do, so it probably exaggerates differences between layers. The slab's free faces can set its gap. The melt's height is fixed by an assumed volume for each oxide, which the added thickness mostly repeats.", "note": "This is one small glass. Its step scatters from glass to glass by 0.6 to 1.2 V, depending on the layer, so only the mean of many is a prediction. A state's shares are as the DFT code divides it among the atoms, and another division would give other shares.", "zero_of_the_shifts": "The blank only adds HfO₂ to HfO₂, which should shift nothing, yet its vacuum step lies 0.26 ± 0.05 V from that of the stack with no layer, for an unknown cause. So the zero of these shifts is unsure by about that much, and those from the blank were mostly more negative than the measured ones.", "threshold_shift_of_all_cells_V": {"mean": -1.051, "standard_error": 0.075, "cells": 123, "mean_from_the_stack_with_no_layer": -0.787}, "r2SCAN": {"vacuum_step_hafnia_less_silica_eV": -2.45, "slab_gap_eV": 1.607, "highest_filled_state_shares": {"O": 0.52, "Si": 0.03, "Hf": 0.0, "Ag": 0.45, "Sr": 0.01}, "lowest_empty_state_shares": {"O": 0.33, "Si": 0.02, "Hf": 0.05, "Ag": 0.6, "Sr": 0.0}, "threshold_shift_V": 0.775, "largest_force_left_eV_per_angstrom": 0.104, "dopants": {"Ag": {"effective_coordination_number": 2.4, "oxygen_bond_angstrom": 2.189, "share_of_its_oxygens_on_Si": 0.79, "share_of_its_oxygens_on_Hf": 0.29}, "Sr": {"effective_coordination_number": 4.5, "oxygen_bond_angstrom": 2.473, "share_of_its_oxygens_on_Si": 0.9, "share_of_its_oxygens_on_Hf": 0.2}}, "Si_O_Si_bridges": 40, "oxygens_on_one_Si": 16, "O_O_bonds": 0}, "structure_from_the_learned_potentials": {"cell_angstrom": [10.5, 10.5, 29.0], "elements": "O O O Si O O O Si Si Si O O O O Si O O O O O O O O O O Si Si O O O Si Si O Si O O Si O O O Si Si Si O Si O O Si O O O O O O O O Si O Si O O Si Si O Si O Si Si O Si O O O Hf O O Hf O O Hf O O O Hf O O Hf Hf Hf O O Hf Hf O O O Hf Hf O O O O O O O Hf O Hf Hf Hf O O O O O O O Hf O O Hf O O Hf O Hf O O O Hf Hf O Hf O O O O O O O O Hf Hf O Ag Ag O O O Ag Ag Ag O Sr Ag Sr O", "tags": "1001110110101101100000101001101011100010000010100111001000101100001101112212211111121222211122112122221221111212122211112211211111112121122221211111111111111", "positions_angstrom": [[10.484, 8.932, 14.359], [8.244, 7.063, 5.327], [1.873, 1.411, 7.146], [6.257, 3.155, 15.117], [7.919, 5.113, 12.348], [2.288, 6.686, 10.406], [1.326, 9.439, 7.415], [7.404, 6.251, 11.183], [9.792, 2.654, 9.796], [7.905, 9.722, 8.622], [3.67, 0.184, 13.8], [9.821, 8.393, 6.605], [8.108, 7.659, 11.395], [1.478, 4.26, 12.551], [4.308, 3.884, 6.535], [2.94, 3.957, 10.305], [7.57, 2.492, 14.506], [9.495, 9.501, 8.952], [7.973, 9.884, 5.412], [5.726, 4.216, 5.812], [7.394, 2.097, 5.679], [3.8, 10.243, 7.64], [2.853, 2.096, 12.129], [7.485, 3.846, 7.728], [7.403, 5.808, 9.645], [7.238, 3.66, 6.116], [0.405, 1.994, 6.895], [0.699, 2.628, 10.627], [2.202, 1.858, 14.806], [1.698, 5.361, 7.882], [2.435, 8.251, 11.09], [2.68, 9.256, 8.263], [5.507, 3.376, 10.514], [3.046, 7.478, 16.055], [8.648, 1.934, 10.578], [7.784, 0.582, 7.741], [1.443, 4.853, 6.351], [3.001, 4.612, 5.841], [5.997, 6.345, 12.106], [8.394, 4.509, 5.337], [8.338, 4.94, 8.586], [3.43, 1.327, 7.536], [1.965, 6.646, 8.821], [0.536, 7.417, 8.878], [7.895, 9.291, 11.563], [4.382, 4.26, 8.139], [9.42, 4.258, 9.575], [0.031, 8.687, 8.008], [7.431, 8.528, 7.584], [1.068, 0.366, 12.945], [2.416, 9.404, 9.886], [6.829, 9.857, 12.584], [0.649, 3.451, 6.259], [0.347, 5.81, 5.548], [7.266, 9.762, 10.089], [4.195, 2.248, 6.448], [9.213, 5.822, 5.863], [9.158, 5.789, 7.49], [6.642, 5.519, 13.424], [9.852, 1.128, 6.015], [1.085, 8.406, 11.986], [1.96, 3.239, 11.385], [8.248, 0.815, 6.188], [3.086, 7.684, 8.202], [8.273, 8.459, 6.168], [10.147, 2.132, 8.291], [0.227, 9.481, 12.832], [4.291, 3.364, 9.52], [3.798, 1.894, 9.008], [2.43, 1.132, 13.347], [9.372, 9.794, 12.015], [3.751, 8.186, 11.935], [9.211, 1.068, 21.397], [5.288, 9.905, 22.098], [4.853, 6.142, 19.57], [4.014, 2.762, 23.296], [5.487, 6.225, 21.785], [2.314, 9.372, 19.461], [9.545, 8.006, 20.883], [3.16, 3.926, 19.418], [9.736, 4.948, 17.272], [7.9, 9.389, 19.1], [6.98, 6.571, 14.552], [2.907, 7.788, 23.042], [0.004, 0.06, 19.398], [1.119, 4.438, 21.603], [5.381, 2.692, 21.755], [7.841, 1.025, 22.934], [0.45, 6.434, 21.585], [6.775, 0.964, 17.963], [6.493, 3.936, 16.583], [6.081, 9.492, 17.945], [2.667, 4.441, 22.905], [3.468, 9.743, 23.491], [9.019, 3.78, 21.045], [7.242, 7.003, 20.755], [0.049, 2.636, 21.862], [1.954, 0.669, 18.871], [6.086, 8.174, 22.587], [6.936, 6.013, 23.283], [3.873, 4.345, 21.26], [6.402, 4.411, 21.378], [1.757, 4.459, 18.014], [8.801, 9.546, 22.896], [1.213, 8.383, 22.133], [0.707, 6.12, 18.069], [7.333, 5.366, 18.694], [3.439, 0.426, 15.85], [8.839, 0.528, 18.293], [8.062, 7.647, 22.457], [3.952, 7.32, 17.444], [9.21, 2.695, 23.415], [1.511, 7.027, 16.437], [1.536, 2.771, 23.468], [1.638, 6.196, 23.346], [1.191, 0.779, 21.927], [4.947, 2.772, 19.638], [8.338, 7.413, 19.076], [3.844, 6.673, 14.95], [9.95, 7.839, 17.744], [10.298, 9.875, 21.334], [3.941, 7.815, 21.384], [9.189, 2.458, 18.288], [5.365, 2.419, 17.714], [6.225, 0.082, 23.673], [5.606, 5.791, 17.745], [5.035, 9.258, 19.552], [1.877, 2.441, 19.843], [3.669, 1.296, 17.768], [3.51, 7.841, 19.43], [8.861, 4.215, 19.038], [1.473, 0.238, 16.97], [7.973, 4.339, 22.781], [2.621, 9.006, 15.694], [6.504, 0.964, 21.369], [1.883, 6.555, 19.785], [5.783, 4.232, 13.924], [6.735, 2.778, 23.264], [9.366, 6.071, 22.793], [3.891, 0.966, 21.42], [4.092, 6.053, 23.304], [0.38, 9.098, 16.268], [2.766, 1.161, 23.066], [4.277, 4.25, 17.71], [9.34, 3.108, 15.689], [9.955, 4.654, 12.624], [9.315, 10.299, 16.596], [5.078, 9.803, 16.266], [6.759, 7.584, 17.654], [4.06, 5.664, 11.397], [2.636, 5.413, 13.811], [8.487, 5.919, 15.846], [5.051, 2.134, 15.609], [6.794, 1.875, 11.909], [1.767, 3.421, 16.15], [5.166, 8.642, 13.722], [9.871, 5.88, 19.69]]}, "structure_after_r2SCAN": {"cell_angstrom": [10.5, 10.5, 29.0], "elements": "O O O Si O O O Si Si Si O O O O Si O O O O O O O O O O Si Si O O O Si Si O Si O O Si O O O Si Si Si O Si O O Si O O O O O O O O Si O Si O O Si Si O Si O Si Si O Si O O O Hf O O Hf O O Hf O O O Hf O O Hf Hf Hf O O Hf Hf O O O Hf Hf O O O O O O O Hf O Hf Hf Hf O O O O O O O Hf O O Hf O O Hf O Hf O O O Hf Hf O Hf O O O O O O O O Hf Hf O Ag Ag O O O Ag Ag Ag O Sr Ag Sr O", "tags": "1001110110101101100000101001101011100010000010100111001000101100001101112212211111121222211122112122221221111212122211112211211111112121122221211111111111111", "positions_angstrom": [[10.486, 8.947, 14.222], [8.244, 7.063, 5.327], [1.873, 1.411, 7.146], [6.36, 3.146, 14.897], [7.949, 5.193, 12.324], [2.328, 6.661, 10.394], [1.326, 9.439, 7.415], [7.456, 6.321, 11.148], [9.717, 2.63, 9.78], [7.905, 9.722, 8.622], [3.861, 0.314, 13.61], [9.821, 8.393, 6.605], [8.206, 7.703, 11.363], [1.462, 4.272, 12.524], [4.308, 3.884, 6.535], [2.768, 3.969, 10.165], [7.628, 2.47, 14.212], [9.495, 9.501, 8.952], [7.973, 9.884, 5.412], [5.726, 4.216, 5.812], [7.394, 2.097, 5.679], [3.8, 10.243, 7.64], [2.866, 2.144, 11.969], [7.485, 3.846, 7.728], [7.414, 5.845, 9.624], [7.238, 3.66, 6.116], [0.405, 1.994, 6.895], [0.562, 2.597, 10.716], [2.248, 1.866, 14.628], [1.698, 5.361, 7.882], [2.463, 8.218, 11.071], [2.68, 9.256, 8.263], [5.345, 3.499, 10.578], [3.123, 7.575, 15.83], [8.52, 1.905, 10.479], [7.784, 0.582, 7.741], [1.443, 4.853, 6.351], [3.001, 4.612, 5.841], [6.038, 6.441, 12.052], [8.394, 4.509, 5.337], [8.338, 4.94, 8.586], [3.43, 1.327, 7.536], [1.965, 6.646, 8.821], [0.536, 7.417, 8.878], [7.974, 9.335, 11.519], [4.382, 4.26, 8.139], [9.392, 4.248, 9.59], [0.031, 8.687, 8.008], [7.431, 8.528, 7.584], [1.23, 0.284, 12.808], [2.435, 9.394, 9.891], [6.942, 9.878, 12.58], [0.649, 3.451, 6.259], [0.347, 5.81, 5.548], [7.247, 9.758, 10.079], [4.195, 2.248, 6.448], [9.213, 5.822, 5.863], [9.158, 5.789, 7.49], [6.634, 5.558, 13.345], [9.852, 1.128, 6.015], [1.081, 8.315, 11.923], [1.878, 3.261, 11.32], [8.248, 0.815, 6.188], [3.086, 7.684, 8.202], [8.273, 8.459, 6.168], [10.147, 2.132, 8.291], [0.287, 9.474, 12.705], [4.189, 3.393, 9.51], [3.798, 1.894, 9.008], [2.537, 1.144, 13.176], [9.458, 9.866, 11.889], [3.764, 8.167, 11.936], [9.263, 1.18, 21.144], [5.34, 10.016, 21.844], [4.885, 6.223, 19.277], [4.066, 2.874, 23.042], [5.539, 6.337, 21.532], [2.433, 9.528, 19.318], [9.605, 8.11, 20.635], [3.301, 4.099, 19.119], [9.86, 5.013, 17.053], [8.02, 9.512, 18.894], [6.926, 6.527, 14.57], [2.959, 7.899, 22.788], [0.112, 0.183, 19.17], [1.171, 4.55, 21.349], [5.433, 2.804, 21.502], [7.893, 1.137, 22.68], [0.502, 6.546, 21.332], [6.898, 1.085, 17.762], [6.695, 3.902, 16.344], [6.184, 9.634, 17.792], [2.719, 4.552, 22.651], [3.52, 9.854, 23.237], [9.062, 3.883, 20.788], [7.295, 7.11, 20.506], [0.101, 2.748, 21.609], [2.077, 0.807, 18.674], [6.138, 8.285, 22.334], [6.988, 6.124, 23.029], [3.925, 4.457, 21.006], [6.454, 4.522, 21.125], [1.934, 4.632, 17.697], [8.853, 9.658, 22.642], [1.265, 8.494, 21.879], [0.78, 6.218, 17.844], [7.389, 5.494, 18.388], [3.563, 0.506, 15.663], [8.948, 0.662, 18.076], [8.114, 7.758, 22.203], [4.032, 7.502, 17.218], [9.262, 2.807, 23.161], [1.589, 7.18, 16.254], [1.588, 2.882, 23.214], [1.69, 6.308, 23.093], [1.243, 0.891, 21.673], [5.054, 2.914, 19.394], [8.409, 7.525, 18.833], [3.944, 6.646, 14.84], [10.018, 7.936, 17.522], [10.35, 9.987, 21.08], [3.993, 7.927, 21.13], [9.352, 2.574, 18.07], [5.49, 2.526, 17.486], [6.277, 0.194, 23.42], [5.678, 5.955, 17.435], [5.135, 9.356, 19.39], [1.996, 2.621, 19.572], [3.778, 1.414, 17.574], [3.568, 7.965, 19.19], [8.902, 4.324, 18.764], [1.648, 0.263, 16.792], [8.025, 4.45, 22.527], [2.753, 9.08, 15.358], [6.556, 1.075, 21.115], [1.934, 6.686, 19.552], [5.795, 4.239, 13.77], [6.787, 2.889, 23.01], [9.418, 6.183, 22.539], [3.943, 1.077, 21.166], [4.144, 6.165, 23.051], [0.478, 9.192, 16.08], [2.818, 1.273, 22.812], [4.443, 4.356, 17.405], [9.468, 3.054, 15.334], [9.925, 4.57, 12.728], [9.467, 10.46, 16.391], [5.185, 9.891, 16.114], [6.838, 7.739, 17.445], [4.121, 5.602, 11.312], [2.713, 5.394, 13.719], [8.698, 5.872, 15.511], [5.137, 2.165, 15.41], [6.648, 1.81, 11.777], [1.866, 3.505, 15.881], [5.246, 8.678, 13.63], [9.921, 5.966, 19.447]]}, "run_times": ["melt and quench of 2 cells with the learned potential PET-MAD, 64 runs (157 atoms): 2,708 to 5,599 s each on 4 vCPUs (AMD EPYC, Intel Xeon).", "r²SCAN relaxation, 125 runs (157 atoms): 108 to 845 s each on 16 vCPUs (AMD EPYC, Intel Xeon).", "HSE06 single point, 4 runs (157 atoms): 424 to 968 s each on 16 vCPUs (AMD EPYC, Intel Xeon)."]}